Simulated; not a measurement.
{"formula": "Ti2O(PO4)2·H2O", "space_group": "P2_1", "property": "effective masses", "method": {"name": "r²SCAN without spin–orbit coupling or phonons, as the bare bands' conductivity masses, averaged over each edge's carriers at 300 K", "program": "The DFT code and BoltzTraP2 26.3.1"}, "notes": ["A carrier's mass is the harmonic mean over directions.", "The distance to the next band is the least at one k-point, among the states within 0.1 eV of the edge.", "Coordinates of k are in the reciprocal axes of the conventional cell.", "The remaining notes are on the crystal's structure and ground state.", "In a wide-gap oxide of Ti, V, Nb, Ta, Mo or W, the gap in r²SCAN is typically 0 to 15% below the measured edge of absorption, by our tests."], "caution": "Some of these results are doubtful; see the notes after them.", "values": {"electron_mass_mₑ": 17, "electron_masses_by_direction_mₑ": {"at 5° from c": 11, "at 5° from the normal to the bc plane": 23, "along b": 26}, "electron_density_of_states_mass_mₑ": 16, "effective_density_of_conduction_states_at_300_K_per_cm3": 1.5e+21, "conduction_bottom_at": "zone-boundary point k = (0, 0, 0.5)", "distance_to_the_next_conduction_band_eV": 0.0, "hole_mass_mₑ": 3.7, "hole_masses_by_direction_mₑ": {"at 2° from c": 2.8, "along b": 3.0, "at 2° from the normal to the bc plane": 8.3}, "hole_density_of_states_mass_mₑ": 7.6, "effective_density_of_valence_states_at_300_K_per_cm3": 5.2e+20, "valence_top_at": "zone-boundary point k = (0.5, 0.5, −0.5)", "distance_to_the_next_valence_band_eV": 0.0}, "structure": {"cell": {"a": 7.39, "b": 7.045, "c": 7.425, "beta": 117.2}, "sites": [["Ti", "2a", 0.219, 0, 0.4739], ["Ti", "2a", 0.2192, 0.4976, 0.9712], ["H", "2a", 0.4317, 0.7128, 0.314], ["H", "2a", 0.4472, 0.2354, 0.8035], ["P", "2a", 0.0012, 0.8892, 0.7511], ["P", "2a", 0.5, 0.132, 0.2507], ["O", "2a", 0.0002, 0.4223, 0.7483], ["O", "2a", 0.0968, 0.5148, 0.1496], ["O", "2a", 0.0995, 0.0171, 0.6539], ["O", "2a", 0.164, 0.265, 0.4114], ["O", "2a", 0.1666, 0.7632, 0.9111], ["O", "2a", 0.3383, 0.2572, 0.0875], ["O", "2a", 0.3369, 0.7571, 0.587], ["O", "2a", 0.406, 0.0041, 0.3528], ["O", "2a", 0.4074, 0.4998, 0.8498], ["O", "2a", 0.4979, 0.6363, 0.2511]], "relaxed_in": "r²SCAN", "starting_structure": "a calculated one from the Materials Project"}, "ground_state": {"method": "r²SCAN", "program": "dft", "energy_above_hull_meV_per_atom": 0, "magnetic_order": "none"}, "notes_on_the_results": {"notes": ["Two bands meet at the valence top, to within 5 meV."], "on_the_method": {"known_error": "We have no test on bands as narrow as its electrons' and holes', whose masses depend strongly on the functional, and whose real carriers often hop as small polarons."}}, "run_times": {"this_property": ["r²SCAN single point with band energies, 5 runs (32 atoms, 36 k-points): from 22 s (bands at 268 k-points) to 99 s (bands at 320 k-points) on 16 vCPUs, summing to 4.4 min.", "r²SCAN single point with band energies (32 atoms, 36 k-points, bands at 2 k-points): 38 s on 4 vCPUs (Intel Xeon).", "BoltzTraP2, band interpolation and Boltzmann transport (32 atoms, 15 bands, 570 irreducible k-points): 6 s on 4 vCPUs (AMD EPYC).", "Together these used 73 vCPU-minutes."]}}